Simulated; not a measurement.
{"formula": "Mg3TiCo2", "space_group": "Fd-3m", "property": "electric field gradients and quadrupole couplings", "method": {"name": "r²SCAN", "program": "dft", "known_error": "In our tests on 74 crystals, none a known magnet or with a U, 83 quadrupole couplings lay typically 10% from the measured ones, but small ones can be far off, and in four salts with nearly degenerate d orbitals Fe's Mössbauer splittings were mostly 1.6 to 3 times too large."}, "notes": ["The gradients are for atoms at rest. Vzz is the tensor's principal value of largest size. A coupling is the size of eQVzz/h, for the isotope's tabulated quadrupole moment Q (Stone, IAEA, INDC(NDS)-0833, 2021).", "The gradients are those of the magnetic state, whose order, uneven filling of the orbitals or slight distortion can give a site a gradient or an asymmetry that the structure's symmetry forbids. Where it makes a site's atoms differ, the largest is given. An NQR line leaves out the hyperfine field of that order, which would split it.", "The remaining notes are on the crystal's structure and ground state.", "r²SCAN puts the magnetic metals Cr, Fe and Co too low in energy beside many of their compounds, so one that has been made can seem unstable, most of all where that element is among its competing phases.", "r²SCAN can give a metal moments that are too large, or that the real one lacks, and can choose the wrong order."], "caution": "Some of these results are doubtful; see the notes after them.", "structure": {"origin_choice": 2, "cell": {"a": 11.577}, "sites": [["Mg", "48f", 0.4301, 0.125, 0.125], ["Ti", "16c", 0, 0, 0], ["Co", "32e", 0.2061, 0.2061, 0.2061]], "relaxed_in": "r²SCAN", "starting_structure": "a guess, made by putting other elements into another crystal's structure, and relaxing or resizing it with learned potentials"}, "values": {"sites": {"Mg": {"Vzz_1e21_V_per_m2": -1.74, "asymmetry": 0.65, "isotope": "25Mg", "quadrupole_coupling_size_MHz": 8.38, "highest_NQR_line_MHz": 2.35}, "Ti": {"Vzz_1e21_V_per_m2": -2.82, "asymmetry": 0.0, "isotope": "49Ti", "quadrupole_coupling_size_MHz": 16.9, "highest_NQR_line_MHz": 3.61}, "Co": {"Vzz_1e21_V_per_m2": 0.66, "asymmetry": 0.0, "Vzz_axis": "along ⟨111⟩", "isotope": "59Co", "quadrupole_coupling_size_MHz": 6.75, "highest_NQR_line_MHz": 1.45}}}, "ground_state": {"method": "r²SCAN", "program": "dft", "energy_above_hull_meV_per_atom": 93, "magnetic_order": "antiferromagnetic"}, "notes_on_the_results": {"notes": ["Among the atoms of Co, Vzz lies along 4 different directions.", "By Löwdin's projections, Co's d orbitals hold 8.00 electrons, and dxy + dx²−y² − (dxz + dyz)/2 − dz² is +0.08, with z along the axis of Vzz. These counts move charge from anions to cations, so they compare only between sites with like neighbours, and to about 0.03 electron. A positive imbalance makes Vzz more positive, but uneven p orbitals, which aren't counted, often outweigh it.", "At Mg and Ti, a coarser mesh of k-points may change the gradient by up to a quarter, or by 0.04 × 10²¹ V/m² where it is small."]}, "run_times": {"this_property": ["r²SCAN single point with electric field gradients, 2 runs (24 atoms, spin-polarised): 87 s (6×6×6 k-mesh) and 2.9 min (8×8×8 k-mesh) on 16 vCPUs (Intel Xeon).", "r²SCAN single point (24 atoms, 6×6×6 k-mesh, spin-polarised): 1.8 min on 16 vCPUs (Intel Xeon).", "Together these used 99 vCPU-minutes."]}}